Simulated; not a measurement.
{"formula": "La2Ru2Zn3", "space_group": "C2/m", "property": "relaxed structure and formation energy", "method": {"name": "r²SCAN", "program": "dft", "known_error": "On alloys and other crystals with few anions or none in our tests, it missed measured formation enthalpies by 0.05 eV per atom and volumes by 1.5% on average. Its competing phases and elements may have used any of our builds. Put on one zero, their energies agreed within 0.13 meV per atom in nine of ten, but about one magnetic run in fifty ended in another state."}, "notes": ["A learned potential took the relaxation's first steps, and DFT finished it. No distortion of lower symmetry was looked for, except any that an order of spins or orbitals brings, so the crystal may be unstable against one.", "The hull is built from a list of measured and predicted phases of these elements, in the same method. Most of those were relaxed by a learned potential and then loosely by DFT, which in a few left the potential's cell as it was.", "In our tests the cohesive energies of 22 transition metals missed by 0.4 eV per atom on average, and a compound carries its elements' errors in proportion.", "The states at the Fermi level are averaged over about 0.1 eV.", "A label such as Zn1 counts that element's sites, in the structure's order.", "The formation energy is relative to double hcp La, hcp Ru and hcp Zn.", "Our list of phases has no other structure of this formula, so none was compared."], "values": {"formation_energy_eV_per_atom": -0.319, "energy_above_hull_meV_per_atom": 39, "cohesive_energy_eV_per_atom": 3.87, "band_gap_eV": 0.0, "states_at_fermi_level_per_eV_per_atom": 0.55, "unenhanced_sommerfeld_coefficient_mJ_per_K2_per_mol_of_atoms": 1.29, "density_g_per_cm3": 7.98, "volume_Å3_per_atom": 20.1, "magnetic_order": "none", "dimensions_of_bonding": 3, "is_polar": false, "nearest_neighbours_Å": {"Ru–Zn": 2.53, "La–Ru": 2.65, "Zn–Zn": 2.65}, "neighbours": {"La": "4 Ru (1 at 2.65, 2 at 3.08 and 1 at 3.43 Å), 8 Zn at 3.08 to 3.36 Å and 5 La (1 at 3.83, 2 at 4.01 and 2 at 4.05 Å)", "Ru": "5 Zn (2 at 2.53, 2 at 2.70 and 1 at 2.73 Å), 4 La (1 at 2.65, 2 at 3.08 and 1 at 3.43 Å) and 1 Ru at 3.04 Å", "Zn1": "4 Ru at 2.53 Å, 2 Zn at 3.15 Å and 6 La at 3.34 Å [distorted icosahedron]", "Zn2": "3 Zn (2 at 2.65 and 1 at 3.15 Å), 3 Ru (2 at 2.70 and 1 at 2.73 Å) and 5 La (1 at 3.08, 2 at 3.21 and 2 at 3.36 Å)"}, "lowest_mixture_of_other_formulas": [{"formula": "LaRuZn2", "space_group": "Pnma", "share_of_atoms": 0.786, "formation_energy_eV_per_atom": -0.367, "structure_is_by_analogy": true}, {"formula": "La5Ru3Zn2", "space_group": "I2_13", "share_of_atoms": 0.179, "formation_energy_eV_per_atom": -0.392, "structure_is_by_analogy": true}, {"formula": "Ru", "share_of_atoms": 0.036}], "energy_above_that_mixture_meV_per_atom": 39}, "structure": {"cell": {"a": 9.889, "b": 4.046, "c": 7.662, "beta": 113.38}, "sites": [["La", "4i", 0.3649, 0, 0.2387], ["Ru", "4i", 0.3806, 0, 0.8], ["Zn", "2a", 0, 0, 0], ["Zn", "4i", 0.1558, 0, 0.4478]], "relaxed_in": "r²SCAN", "before_relaxation": {"source": "a calculated one from the Open Quantum Materials Database", "space_group": "C2/m", "cell": {"a": 9.939, "b": 4.121, "c": 7.543, "beta": 113.16}, "sites": [["La", "4i", 0.3631, 0, 0.2348], ["Ru", "4i", 0.3751, 0, 0.8021], ["Zn", "2a", 0, 0, 0], ["Zn", "4i", 0.1511, 0, 0.4457]]}}, "notes_on_the_results": {"notes": ["The relaxed crystal is itself among the listed phases, one from OQMD.", "No lower state came from starting with parallel or opposed spins."]}, "run_times": {"relaxation_and_ground_state": ["The learned potential PET-MAD, first guess at the structure, which DFT may not use (7 atoms): 13 s on 4 vCPUs (AMD EPYC).", "r²SCAN single point, 8 runs (7 atoms): from 10 s (240 k-points, light settings) to 33 s (240 k-points, spin-polarised, light settings) on 4 vCPUs (AMD EPYC), summing to 2.3 min.", "r²SCAN single point, 5 runs: from 10 s (7 atoms, 735 k-points) to 15 s (14 atoms, 120 k-points, spin-polarised, light settings) on 16 vCPUs (AMD EPYC), summing to 60 s.", "r²SCAN relaxation (7 atoms, 288 k-points, 8 steps): 19 s on 16 vCPUs (AMD EPYC).", "r²SCAN single point with band energies (7 atoms, 375 k-points, bands at 418 k-points): 13 s on 16 vCPUs (AMD EPYC).", "Together these used 35 vCPU-minutes."]}}